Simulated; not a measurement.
{"formula": "BaMnGa3", "space_group": "Pm-3m", "property": "Bader charges", "method": {"name": "r²SCAN, with Bader's analysis of the density", "program": "our DFT code", "known_error": "In our tests on over 100 crystals, our DFT code's and VASP's mean charges of an element differed by 0.01 e in the median, and by about 0.3 e at most, in perchlorates, where our DFT code's match a calculation with all the electrons."}, "notes": ["A Bader charge is not an oxidation state: in a salt it's usually smaller, and in an alloy it also counts how the atoms share the space.", "Our own script averages the atoms' charges, and gives any maximum of the density on a bond between two like atoms of a non-metal or metalloid to those atoms.", "Electrons between the atoms, as in an electride, count as an atom's unless the density has a maximum there.", "The remaining notes are on the crystal's structure and ground state.", "r²SCAN can give a metal moments that are too large, or that the real one lacks, and can choose the wrong order."], "structure": {"cell": {"a": 4.821}, "sites": [["Ba", "1a", 0, 0, 0], ["Mn", "1b", 0.5, 0.5, 0.5], ["Ga", "3c", 0, 0.5, 0.5]], "relaxed_in": "r²SCAN", "starting_structure": "a calculated one from the Alexandria database"}, "values": {"mean_charges_e": {"Ba": 1.18, "Mn": -0.04, "Ga": -0.38}, "mean_basin_volumes_Å3": {"Ba": 26.4, "Mn": 14.8, "Ga": 23.6}}, "ground_state": {"method": "r²SCAN", "program": "our DFT code", "energy_above_hull_meV_per_atom": 81, "magnetic_order": "antiferromagnetic"}, "run_times": {"this_property": ["Our DFT code, r²SCAN single point with Bader charges (10 atoms, 432 k-points, spin-polarised): 37 s on 4 vCPUs (AMD EPYC)."]}}